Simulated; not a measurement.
{"material": "Pm-3m FeRh(100) on P-3m1 Ti₂O(0001)", "family": "joints between two conductors", "design": {"substrate": "Ti2O", "film": "FeRh", "fit": 1}, "method": "One abrupt interface between two stoichiometric slabs in vacuum, at 0 K, with the film strained to the substrate. Indices are on the axes of each space group's standard setting. Each crystal was relaxed beforehand in r²SCAN+rVV10 in VASP. The learned potential PET-MAD ranked its faces and endings, and with D3 chose the arrangement, and but for magnetic metals and some other magnets set the film's thinning and inner displacements and each slab's far face, which DFT holds as they are. r²SCAN+rVV10 in our DFT code (PAW, 480 eV, dipole correction) relaxed up to 6 Å on each side of the interface, and the same atoms of each slab alone, for up to three pairs of endings. The values are those of the pair with the highest work of separation less the cost of its two cuts, which is the potential's less what the bare slabs gain in DFT.", "check_against_measurements": {"summary": "The works were compared with published values for 30 pairs. The 6 pairs of solid elements, whose values rest on estimated surface energies, were 0.27 J/m² off (root mean square), but the 24 of a metal on a carbide, nitride or boride, mostly measured as liquid drops and then raised by 28% (the median by which the solid metals' calculated surface energies exceed their liquids' measured surface tensions), were 1.3 J/m² too high on average, and their differences hardly beat predicting none (1.15 against 1.26 J/m²). The work functions of 41 faces, nearly all of elements, were 0.31 eV off, and 0.11 eV too low on average. Works between other compounds, and the distance, are unchecked. About a fifth of the library was added after this comparison: most of its magnets, ordered alloys and semimetals, every crystal of over 24 atoms, and those with Pr, Nd or a noble gas.", "properties": {"work of separation": {"bar": "missed, with an error in a change of 1.18 J/m², against a bar of 0.45 and 1.44 for predicting no change", "least_change_taken_as_resolved": "1.45 J/m²"}, "contact potential": {"bar": "missed, with an error in a change of 0.41 eV, against a bar of 0.30 and 0.82 for predicting no change", "least_change_taken_as_resolved": "0.45 eV"}}}, "warnings": ["r²SCAN often makes a magnetic metal's moments too large, as it may FeRh's.", "Nothing tests how far the two crystals would react in time, or whether this interface could be grown. Other faces, endings or oxygen contents can give very different values."], "substrate": {"formula": "Ti2O", "space_group": "P-3m1", "lattice_lengths_A": [2.948, 2.948, 4.814], "face": "(0001)", "cells_in_the_ending": 1, "outer_planes_before_relaxing": "Ti, Ti at 2.2 Å", "on_the_relaxed_bare_face": "each element's outermost atom lies at a depth of 0.0 Å for Ti and 3.5 Å for O", "bare_work_function_eV": 4.71}, "film": {"formula": "FeRh", "space_group": "Pm-3m", "lattice_lengths_A": [2.984, 2.984, 2.984], "face": "(100)", "cells_in_the_ending": 1, "outer_planes_before_relaxing": "Rh, Fe at 1.5 Å, Rh at 3.0 Å", "on_the_relaxed_bare_face": "each element's outermost atom lies at a depth of 0.0 Å for Rh and 1.3 Å for Fe", "note": "The lattice lengths are the unstrained crystal's, and the bare levels the strained film's.", "bare_work_function_eV": 4.31}, "fit": "5 cells of FeRh(100) on 6 of Ti₂O(0001), with [010] along [11-20], in 45.2 Å² and 94 atoms; the film is strained by +2.7% and −1.2% in the plane and −0.8% along its normal", "values": {"work_of_separation_J_per_m2": 5.31, "shortest_distance_across_A": 2.37, "contact_potential_eV": -0.4}, "standard_errors": {"work_of_separation_J_per_m2": 0.57, "contact_potential_eV": 0.23}, "definitions": {"work_of_separation_J_per_m2": "The energy to part the interface into two relaxed slabs, with the film still strained.", "shortest_distance_across_A": "The shortest distance between an atom of the substrate and one of the film.", "contact_potential_eV": "The film's work function less the substrate's, on the bare faces that join.", "standard_errors": "Rough allowances for tied endings, a field in a slab, charge in r²SCAN's bands or a semimetal's gap on the k-mesh. They aren't statistical, and leave out the method's own error."}, "search": ["the learned potential PET-MAD, with D3's dispersion, relaxed 32 placings of 4 pairs of endings, and has a work of separation of 5.74 J/m² for this one", "Ti₂O ends, before relaxing and in one cell of its face, in Ti, Ti at 2.2 Å", "FeRh ends, before relaxing and in one cell of its face, in Rh, Fe at 1.5 Å, Rh at 3.0 Å", "the potential has no spin, and was given V in place of Fe", "in the search, magnetic FeRh kept its bulk's structure throughout"], "other_endings": ["in the same DFT with FeRh ending in Fe, Rh at 1.5 Å, Fe at 3.0 Å, which ranks 1.18 J/m² behind: contact potential −0.87 eV and work of separation 4.17 J/m², with a bare work function of 3.84 eV for FeRh and Fe–Ti nearest across (its joined cell's furthest atom, of Ti, moved 0.51 Å)", "another pair of endings ties with the first, in this ranking or in the potential's alone, so its values could have come first"], "bonding": "shortest distance across 2.37 Å (Rh–Ti, the film's atom first); contacts within 1.17 times their covalent radii and 0.7 Å of both atoms' shortest: Rh–Ti 33.2 per nm² at 2.37–3.16 Å", "magnetism": ["bulk FeRh is ferromagnetic, with 3.4 µB on Fe and 1.1 µB on Rh and 4.4 µB for each formula unit, which came lowest from 4 collinear starts in VASP's r²SCAN before it was relaxed, by 55 meV for each magnetic atom; longer and non-collinear orders weren't tried, and the real crystal's may differ", "in our DFT code's spheres, which differ from VASP's, its magnetic atoms nearest the interface have 3.4 µB on Fe, against 3.4 µB on Fe at the bare face; inside the slab they have 3.4 µB on Fe", "with spins started as in the bulk, the joined cell has 84.2 µB, and its parts 89.8"], "moments_of_the_structures_atoms_bohr_magnetons": [0.0, -0.0, 0.0, 0.0, 0.0, -0.01, 0.0, 0.03, -0.17, 0.0, 0.0, 0.0, 0.0, 0.0, -0.01, 0.0, 0.04, -0.18, -0.0, 0.0, -0.0, 0.0, 0.01, -0.01, 0.0, 0.03, -0.17, -0.0, 0.0, -0.01, 0.0, 0.01, -0.01, 0.0, 0.04, -0.12, -0.0, 0.0, -0.0, 0.0, 0.01, -0.01, 0.0, 0.04, -0.17, 0.0, 0.0, 0.0, 0.0, 0.01, -0.01, 0.0, 0.05, -0.15, 3.42, 1.03, 3.43, 1.1, 3.42, 1.09, 3.39, 0.53, 3.42, 1.03, 3.43, 1.1, 3.43, 1.09, 3.39, 0.52, 3.42, 1.03, 3.43, 1.1, 3.45, 1.08, 3.4, 0.52, 3.42, 1.03, 3.44, 1.1, 3.45, 1.08, 3.4, 0.52, 3.42, 1.04, 3.43, 1.1, 3.43, 1.09, 3.39, 0.52], "structure": {"cell_A": [[2.948, 0.0, 0.0], [0.0, 15.319, 0.0], [0.0, 0.0, 38.4]], "symbols": "O Ti Ti O Ti Ti O Ti Ti O Ti Ti O Ti Ti O Ti Ti O Ti Ti O Ti Ti O Ti Ti O Ti Ti O Ti Ti O Ti Ti O Ti Ti O Ti Ti O Ti Ti O Ti Ti O Ti Ti O Ti Ti Fe Rh Fe Rh Fe Rh Fe Rh Fe Rh Fe Rh Fe Rh Fe Rh Fe Rh Fe Rh Fe Rh Fe Rh Fe Rh Fe Rh Fe Rh Fe Rh Fe Rh Fe Rh Fe Rh Fe Rh", "substrate_atoms": 54, "positions_from_the_learned_potential_A": [[2.95, 0.0, 6.57], [2.95, 1.7, 7.46], [1.47, 0.85, 9.8], [0.0, 0.0, 11.07], [-0.0, 1.7, 12.36], [1.47, 0.87, 14.58], [0.01, 0.02, 15.84], [2.92, 1.68, 17.15], [1.35, 0.67, 19.34], [1.47, 2.56, 6.57], [1.47, 4.26, 7.46], [0.0, 3.4, 9.8], [1.47, 2.55, 11.07], [1.47, 4.26, 12.36], [2.94, 3.42, 14.62], [1.46, 2.57, 15.92], [1.51, 4.25, 17.25], [0.13, 3.2, 19.5], [2.95, 5.11, 6.57], [2.95, 6.81, 7.46], [1.47, 5.96, 9.8], [2.95, 5.11, 11.07], [-0.0, 6.81, 12.36], [1.47, 5.95, 14.63], [0.01, 5.11, 15.96], [2.91, 6.82, 17.25], [1.31, 5.92, 19.53], [1.47, 7.66, 6.57], [1.47, 9.36, 7.46], [0.0, 8.51, 9.8], [1.47, 7.66, 11.07], [1.47, 9.36, 12.36], [2.94, 8.48, 14.61], [1.46, 7.65, 15.94], [1.5, 9.37, 17.18], [0.13, 8.65, 19.47], [2.95, 10.22, 6.57], [2.95, 11.92, 7.46], [1.47, 11.06, 9.8], [2.95, 10.21, 11.07], [2.95, 11.91, 12.36], [1.47, 11.04, 14.57], [0.01, 10.18, 15.87], [2.92, 11.91, 17.07], [1.35, 11.22, 19.33], [1.47, 12.77, 6.57], [1.47, 14.47, 7.46], [0.0, 13.62, 9.8], [1.47, 12.77, 11.07], [1.47, 14.47, 12.36], [2.94, 13.61, 14.56], [1.46, 12.75, 15.82], [1.5, 14.45, 17.05], [0.09, 13.62, 19.23], [0.73, 5.97, 31.83], [2.21, 4.44, 30.35], [0.73, 5.97, 28.87], [2.21, 4.44, 27.39], [0.73, 5.97, 25.91], [2.21, 4.44, 24.43], [0.73, 5.97, 22.95], [2.21, 4.44, 21.47], [0.73, 2.91, 31.83], [2.21, 1.37, 30.35], [0.73, 2.91, 28.87], [2.21, 1.37, 27.39], [0.73, 2.91, 25.91], [2.21, 1.37, 24.43], [0.73, 2.91, 22.95], [2.21, 1.37, 21.47], [0.73, 15.16, 31.83], [2.21, 13.63, 30.35], [0.73, 15.16, 28.87], [2.21, 13.63, 27.39], [0.73, 15.16, 25.91], [2.21, 13.63, 24.43], [0.73, 15.16, 22.95], [2.21, 13.63, 21.47], [0.73, 12.1, 31.83], [2.21, 10.57, 30.35], [0.73, 12.1, 28.87], [2.21, 10.57, 27.39], [0.73, 12.1, 25.91], [2.21, 10.57, 24.43], [0.73, 12.1, 22.95], [2.21, 10.57, 21.47], [0.73, 9.03, 31.83], [2.21, 7.5, 30.35], [0.73, 9.03, 28.87], [2.21, 7.5, 27.39], [0.73, 9.03, 25.91], [2.21, 7.5, 24.43], [0.73, 9.03, 22.95], [2.21, 7.5, 21.47]], "relaxed_positions_A": [[2.95, 0.0, 6.57], [2.95, 1.7, 7.46], [1.47, 0.85, 9.8], [0.0, 0.0, 11.07], [0.0, 1.7, 12.36], [1.47, 0.87, 14.57], [0.01, 0.02, 15.84], [2.93, 1.69, 17.2], [1.38, 0.74, 19.38], [1.47, 2.56, 6.57], [1.47, 4.26, 7.46], [0.0, 3.4, 9.8], [1.47, 2.55, 11.07], [1.47, 4.26, 12.36], [2.95, 3.42, 14.6], [1.47, 2.57, 15.9], [1.51, 4.25, 17.26], [0.17, 3.27, 19.54], [2.95, 5.11, 6.57], [2.95, 6.81, 7.46], [1.47, 5.96, 9.8], [2.95, 5.11, 11.07], [0.0, 6.81, 12.36], [1.47, 5.95, 14.62], [0.01, 5.11, 15.93], [2.92, 6.82, 17.26], [1.32, 5.95, 19.55], [1.47, 7.66, 6.57], [1.47, 9.36, 7.46], [0.0, 8.51, 9.8], [1.47, 7.66, 11.07], [1.47, 9.36, 12.36], [2.95, 8.49, 14.6], [1.47, 7.66, 15.92], [1.5, 9.38, 17.22], [0.12, 8.61, 19.51], [2.95, 10.22, 6.57], [2.95, 11.92, 7.46], [1.47, 11.06, 9.8], [2.95, 10.21, 11.07], [2.95, 11.91, 12.36], [1.47, 11.05, 14.57], [0.0, 10.2, 15.87], [2.92, 11.92, 17.14], [1.37, 11.16, 19.38], [1.47, 12.77, 6.57], [1.47, 14.47, 7.46], [0.0, 13.62, 9.8], [1.47, 12.77, 11.07], [1.47, 14.47, 12.36], [2.95, 13.62, 14.56], [1.47, 12.75, 15.83], [1.5, 14.46, 17.11], [0.09, 13.63, 19.29], [0.71, 5.97, 31.8], [2.18, 4.44, 30.32], [0.71, 5.97, 28.84], [2.18, 4.44, 27.36], [0.72, 5.98, 25.91], [2.19, 4.45, 24.45], [0.7, 5.98, 22.95], [2.21, 4.53, 21.47], [0.71, 2.91, 31.8], [2.18, 1.38, 30.32], [0.71, 2.91, 28.84], [2.18, 1.38, 27.36], [0.71, 2.89, 25.88], [2.18, 1.38, 24.39], [0.74, 2.98, 22.93], [2.24, 1.58, 21.44], [0.71, 15.17, 31.8], [2.18, 13.63, 30.32], [0.71, 15.17, 28.84], [2.18, 13.63, 27.36], [0.7, 15.15, 25.84], [2.17, 13.64, 24.34], [0.67, 15.22, 22.77], [2.01, 13.61, 21.42], [0.71, 12.1, 31.8], [2.18, 10.57, 30.32], [0.71, 12.1, 28.84], [2.18, 10.57, 27.36], [0.71, 12.12, 25.84], [2.18, 10.57, 24.39], [0.68, 12.04, 22.79], [2.3, 10.39, 21.43], [0.71, 9.04, 31.8], [2.18, 7.51, 30.32], [0.71, 9.04, 28.84], [2.18, 7.51, 27.36], [0.71, 9.05, 25.88], [2.19, 7.5, 24.45], [0.75, 8.97, 22.92], [2.14, 7.44, 21.47]], "largest_force_eV_per_A": 0.074}, "notes_on_the_results": {"warnings": ["Real FeRh is ferromagnetic only above about 370 K, and an antiferromagnet below that (Barton et al., Sci. Rep. 7, 44397)."]}, "run_times": ["structure search with the learned potential PET-MAD and D3 (94 atoms): 144 s on 16 vCPUs (AMD EPYC).", "r²SCAN+rVV10 relaxation of a slab in our DFT code, 7 runs (40 to 94 atoms): 41 to 3,094 s each on 16 vCPUs (AMD EPYC, Intel Xeon).", "r²SCAN+rVV10 single point of a slab in our DFT code, 2 runs (94 atoms): 245 to 592 s each on 60 vCPUs (AMD EPYC).", "r²SCAN+rVV10 single point of a slab in our DFT code, 3 runs (40 to 54 atoms): 69 to 109 s each on 16 vCPUs (AMD EPYC, Intel Xeon)."]}